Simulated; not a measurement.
{"formula": "Ba4ZnIn", "space_group": "P4/mmm", "property": "optical response and colour of a metal", "method": {"name": "r²SCAN+rVV10", "program": "dft", "known_error": "In our tests on 21 metals, its reflectance near 633 nm missed the measured one by 4 percentage points in the median, but by 19 to 28 in copper, TiN and AuAl₂, and in an earlier test by 38 in VN."}, "notes": ["The spectrum is that of independent particles, without local fields or spin–orbit coupling. The free electrons' damping isn't calculated, but taken as 0.1 eV. The transitions between bands are smeared by 0.1 eV, and their lifetimes, which would smooth peaks and dips, are left out.", "A reflectance is a flat surface's at normal incidence, and the colour is that of its mirror reflection in daylight. They and ε are means over polarisations. The film is free-standing and has that mean ε, and the sunlight is AM1.5G. The sphere is far smaller than the wavelength, and a value for a range is a mean over photon energy.", "These are the figures of the magnetic order that is given, and can change much with that order. The plasma energy and colour can be far off if the moments are false. Local fields would change ε most for light polarised perpendicular to its layers.", "The lowest plasmon is taken as the first energy at which ε₁ rises through zero with an ε₂ under 2, or under 5 if that zero is sharp. The strongest peak of energy loss can lie far higher. Over 8 eV ε₁ often grazes zero, so the plasmon can be many eV wide, and another zero could have counted. Its energy hasn't been tested against measurement."], "caution": "The crystal's structure or ground state is in some doubt; see the notes after the results.", "structure": {"cell": {"a": 4.175, "c": 15.445}, "sites": [["Ba", "2g", 0, 0, 0.3675], ["Ba", "2h", 0.5, 0.5, 0.122], ["Zn", "1a", 0, 0, 0], ["In", "1d", 0.5, 0.5, 0.5]], "relaxed_in": "r²SCAN+rVV10", "starting_structure": "a calculated one from the Alexandria database"}, "values": {"unscreened_plasma_energy_of_free_electrons_eV": 2.75, "least_unscreened_plasma_energy_over_polarisations_eV": 1.24, "polarisation_of_plasmon_and_onset": "across c", "lowest_plasmon_eV": 8.18, "interband_onset_eV": null, "reflectance_percent": {"450 nm": 42, "550 nm": 53, "633 nm": 56, "650 nm": 56}, "permittivity_at_633_nm": {"ε1": -5.1, "ε2": 11}, "interband_ε2": {"0.5 eV": 51, "0.75 eV": 31, "1 eV": 24, "1.25 eV": 20, "1.5 eV": 15, "2 eV": 10, "3 eV": 5.1, "5 eV": 2.8}, "plasmonic_quality_−ε1/ε2_at_633_nm": 0.47, "colour_CIELAB": {"L*": 78, "a*": 0, "b*": 10, "C*": 10}, "sunlight_absorbed_by_an_opaque_piece_percent": 44, "daylight_through_a_10_nm_film_percent": 46, "width_of_hyperbolic_range_eV": 0.0, "absorption_of_a_small_sphere_in_water_um2_per_um3": {"400 to 700 nm": 37, "700 to 1350 nm": 8.3}, "mean_interband_ε2_from_800_to_2500_nm": 26}, "ground_state": {"method": "r²SCAN+rVV10", "program": "dft", "energy_above_hull_meV_per_atom": 25, "magnetic_order": "ferromagnetic", "kind_of_order_is_decided_in_this_method": false}, "notes_on_the_results": {"notes": ["The free electrons' plasma energy is 2.75 eV (3.2 across c and 1.2 along c). The plasmon is given for light polarised across c, where the crystal conducts best. With the transitions between bands, the lowest plasmon lies at 8.18 eV, where that polarisation's ε₁ rises through zero and ε₂, with the free electrons' part, is 0.65. By axis, the lowest plasmons are: none under 8 eV across c and 7.85 eV (a zero at 4.03 eV is too damped) along c.", "For light polarised across c, the ε₂ of the transitions between bands is already over 1 at 0.3 eV, the lowest energy that is looked at, so no onset is given. A clear window, in which it stays under 1 just above the plasmon, is looked for only where the plasmon lies under 5 eV.", "At 633 nm, depending on the polarisation, it reflects 58% across c and 52% along c, a contrast of 7 points by the unrounded values.", "The absorption of a small sphere of it in water has no strong, clear peak between 0.5 and 5 eV, but rises to 124 μm² per μm³ by 5 eV. The sphere's plasmon needs ε₁ near −3.5 and a small ε₂.", "From 0.3 eV, the lowest energy that is looked at, to 0.93 eV, ε₁ is negative for one polarisation and positive for another, and that is the widest of several such stretches. But to count as hyperbolic it has to be larger in size than ε₂ in both, and no such range is 0.05 eV wide. Within that stretch it comes nearest at 0.30 eV, where ε is −64 + 91i across c and 34 + 62i along c.", "The remaining notes are on the crystal's structure and ground state.", "The magnetic order is undecided, since the lowest states are too close to rank with confidence. DFT often gives a metal weak moments that the real one lacks, so this one's may not be real."]}, "run_times": {"this_property": ["r²SCAN+rVV10 single point with independent-particle optics (6 atoms, 400 k-points, 124 bands, k·p interpolation between the k-points, spin-polarised): 63 s on 16 vCPUs (AMD EPYC)."]}}